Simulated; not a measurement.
{"formula": "C12H8N2O6U", "space_group": "Cc", "property": "spin–orbit splittings at the band edges", "method": {"name": "r²SCAN with spin–orbit coupling", "program": "dft", "known_error": "In our tests on 11 semiconductors with no atom heavier than tellurium, r²SCAN's split-off energies were typically 5% under the measured ones (in Carrier and Wei, arXiv:cond-mat/0403409), while its gaps are usually too narrow, and its spin splittings have had only one test against measurement (Sakano et al., arXiv:1205.3005)."}, "notes": ["The bands, and so the gap, were made self-consistent with spin–orbit coupling, with no atom moved.", "Coordinates of k are in the reciprocal axes of the conventional cell.", "The remaining notes are on the crystal's structure and ground state.", "The gap in r²SCAN+rVV10 is typically 20 to 30% too narrow, by our tests.", "With spin–orbit coupling a gap in r²SCAN+rVV10 is usually too narrow, so it needn't be nearer the real one than the gap without."], "values": {"r²SCAN_gap_without_the_coupling_eV": 2.41, "r²SCAN_gap_with_the_coupling_eV": 2.17, "valence_top_at": "near k = (0.21, 0.62, 0.33)", "conduction_bottom_at": "near k = (0.04, 0.63, 0)", "valence_spin_splitting_meV": 14, "conduction_spin_splitting_meV": 8, "conduction_spin_splitting_coefficient_α_eV_Å": "under 0.05"}, "structure": {"cell": {"a": 8.397, "b": 12.395, "c": 11.83, "beta": 98.38}, "sites": [["N", "4a", 0, 0.0228, 0], ["N", "4a", 0.0089, 0.3342, 0.0241], ["H", "4a", 0.0792, 0.3942, 0.1865], ["H", "4a", 0.1085, 0.004, 0.8566], ["H", "4a", 0.1032, 0.239, 0.6215], ["H", "4a", 0.1619, 0.1313, 0.2509], ["H", "4a", 0.159, 0.2874, 0.4235], ["H", "4a", 0.3242, 0.1563, 0.7569], ["H", "4a", 0.3753, 0.0732, 0.9477], ["H", "4a", 0.404, 0.1387, 0.1492], ["U", "4a", 0.2375, 0.4144, 0.9261], ["C", "4a", 0.0164, 0.0568, 0.1089], ["C", "4a", 0.1273, 0.0303, 0.9447], ["C", "4a", 0.1583, 0.1007, 0.1649], ["C", "4a", 0.2176, 0.2206, 0.5941], ["C", "4a", 0.2467, 0.2458, 0.4845], ["C", "4a", 0.275, 0.0701, 0.9956], ["C", "4a", 0.291, 0.1061, 0.1077], ["C", "4a", 0.3396, 0.1729, 0.6692], ["C", "4a", 0.3694, 0.4555, 0.6651], ["C", "4a", 0.3947, 0.219, 0.4537], ["C", "4a", 0.4408, 0.2506, 0.3401], ["C", "4a", 0.483, 0.1454, 0.6311], ["O", "4a", 0.0745, 0.2933, 0.8202], ["O", "4a", 0.1053, 0.4792, 0.3716], ["O", "4a", 0.2478, 0.5034, 0.1063], ["O", "4a", 0.3651, 0.307, 0.9816], ["O", "4a", 0.3759, 0.4223, 0.7663], ["O", "4a", 0.3588, 0.3128, 0.2758]], "relaxed_in": "r²SCAN+rVV10", "starting_structure": "a measured one from the Crystallography Open Database"}, "ground_state": {"method": "r²SCAN+rVV10", "program": "dft", "energy_above_hull_meV_per_atom": 213, "magnetic_order": "none"}, "notes_on_the_results": {"notes": ["Without the coupling, neither edge is a threefold level that lies clear of the other bands, so no split-off energy is given.", "Spins at the valence edge: the band's two branches lie 14 meV apart. The edge is a valley away from the k-points at which time reversal makes them meet, so it has no linear coefficient. Of such points the band comes nearest to the edge at the zone-boundary point k = (0, 1, 0.5), 5.8 meV lower, near which its branches part by 2αk, with α of 0.06 eV Å roughly along [1 0 0], under 0.05 along [1 0 3], and next to nothing at right angles to both.", "Spins at the conduction edge: the band's two branches lie 7.5 meV apart. The edge lies 0.193 Å⁻¹ from the zone-boundary point k = (0, 1, 0), where time reversal makes them meet, and 2.8 meV lower than the band there. Near that point they have no splitting that is linear in k, or one with a coefficient under 0.05 eV Å. The fit gives about 0.025, which is too small to be resolved here.", "The remaining notes are on the crystal's structure and ground state.", "Its volume ends 6% smaller than in the measured structure from which it began. The calculation leaves out thermal and zero-point expansion."]}, "run_times": {"this_property": ["r²SCAN single point, 2 runs (58 atoms): 23 s (18 k-points) and 46 s (75 k-points) on 16 vCPUs (AMD EPYC).", "r²SCAN single point with band energies, 2 runs (58 atoms, 18 k-points): 40 s (bands at 46 k-points) and 92 s (bands at 54 k-points) on 16 vCPUs (AMD EPYC).", "r²SCAN+SOC single point with band energies (58 atoms, 18 k-points, with a search for the band edges over many further k-points): 46 min on 16 vCPUs (AMD EPYC).", "Together these used 13 vCPU-hours."]}}